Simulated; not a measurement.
{"material": "ScNiGa₂ on Ge(001)", "family": "metallic compounds on silicon and germanium", "design": {"semiconductor": "Ge", "face": "(001)", "contact": "ScNiGa2"}, "name": "ScNiGa₂ on Ge(001)", "semiconductor": "Ge", "semiconductor_face": "(001)", "contact": "ScNiGa2", "contact_structure": "relaxed from COD 1522446", "contact_space_group": "Cmcm", "spin": "none, so any magnetic order is left out", "terminating_element": null, "segregated_element": null, "method": "Periodic cells of alternating semiconductor and contact, each with two interfaces and its own orientation of the contact, which takes the strain. The learned potential PET-MAD chose each cell's endings and arrangement. Our DFT code then relaxed all but the semiconductor's middle in r²SCAN (PAW, 480 eV). A barrier joins r²SCAN's Fermi level to the bulk's HSE06 band edges through the electrostatic potential in that middle, with spin–orbit coupling in the valence edge. It and the interface energy are means of the cell's two interfaces. The interface energy is against the bulk semiconductor and the strained contact, whose strain energy is the learned potential's, at the chemical potentials given, which are in the middle of any range that is left free, and against the pure element for any added atoms. That with no reservoir has each cell at the potentials that favour it least, of those that the two crystals allow. A relaxation has settled once its forces are under 0.12 eV/Å and the next step promises under 0.03 eV, or once they are under 0.35 eV/Å and two steps have gained under 0.03 eV.", "check_against_measurements": {"summary": "This method failed its comparison with measurements on such contacts. Against published barriers of 12 compound contacts on Si and Ge, half of them sputtered nitrides and most with one reading, it was 0.30 eV off (root mean square). The difference between two contacts was 0.36 eV off, which is worse than the 0.26 eV of predicting none, and had the right sign in only 7 of 18 pairs that differ by 0.2 eV or more. Three of the nitrides, including the worst miss, had an amorphous layer at the interface, which the calculation lacks, but it fails without them too. SiGe and interface energies are unchecked. So these values are this method's, and aren't known to be a real contact's.", "properties": {}}, "known_limit": "In the comparison with measurements, six of the seven contacts on Ge whose electron barriers were calculated under 0.35 eV measure 0.49 to 0.60 eV. So a low calculated electron barrier on Ge, or a high one for holes, is probably not a real contact's.", "notes": ["every interface is clean and at 0 K; the search lets the outer 3 to 4 Å of each crystal mix, which for a reactive metal can take up most or all of the contact, as that may be only 11 Å thick", "the search is short and can miss the lowest arrangement, and the barriers have no image lowering or band bending", "the k-mesh is shifted to leave out the zone's centre, so states at a band's very edge aren't sampled; a negative barrier means that the Fermi level lies in the band, and its size is rough", "VASP supplied the band edges' small steps from the k-mesh to the true extrema, and the spin–orbit shift"], "caution": "Some of these results are doubtful; see the notes after them.", "electron_barrier_eV": 0.37, "hole_barrier_eV": 0.28, "hse06_band_gap_eV": 0.65, "interface_energy_J_per_m2": 0.47, "interface_energy_with_no_reservoir_J_per_m2": 1.77, "values_are": "means over the cells", "cells_without_a_result": 0, "barrier_standard_error_eV": 0.08, "barrier_standard_error_is": "from the 0.14 eV by which such a contact's cells usually scatter", "chemical_potentials_against_the_elements_eV": {"Ge": 0.0, "Sc": -0.93, "Ni": -0.93, "Ga": -0.46}, "cells": [{"contact_face": "(010)", "contact_strains_percent": [-0.0, -6.1], "area_angstrom2": 96.6, "formula": "Ga33Ge98Ni16Sc25", "electron_barrier_eV": 0.35, "hole_barrier_eV": 0.3, "interface_energy_J_per_m2": 0.32, "rough_electron_barriers_at_the_semiconductors_upper_and_lower_faces_from_the_field_in_its_middle_eV": [0.18, 0.53], "k_mesh": [4, 2, 1], "largest_force_eV_per_angstrom": 0.098, "relaxation_settled": true, "thickest_mixed_layer_angstrom": 1.7, "contact_atoms": 74, "contact_atoms_over_3.6_angstrom_from_the_semiconductors": 38, "structure_from_the_learned_potential": {"lattice_angstrom": [[8.027, 0.0, 0.0], [0.0, 12.04, 0.0], [-4.035, 5.617, 34.484]], "species": ["Ni", "Ni", "Ni", "Ni", "Ga", "Ga", "Ga", "Ga", "Ga", "Ga", "Ga", "Ga", "Sc", "Sc", "Sc", "Sc", "Ge", "Ge", "Sc", "Sc", "Ge", "Ge", "Ge", "Ga", "Ge", "Sc", "Sc", "Sc", "Ge", "Ge", "Ge", "Ge", "Ge", "Ge", "Ge", "Ge", "Ge", "Ge", "Ge", "Ge", "Ge", "Ge", "Ge", "Ge", "Ge", "Ge", "Ge", "Ge", "Ge", "Ge", "Ge", "Ge", "Ge", "Ge", "Ge", "Ge", "Ge", "Ge", "Ge", "Ge", "Ge", "Ge", "Ge", "Ge", "Ge", "Ge", "Ge", "Ge", "Ge", "Ge", "Ge", "Ge", "Ge", "Ge", "Ge", "Ge", "Ge", "Ge", "Ge", "Ge", "Ge", "Ge", "Ge", "Ge", "Ge", "Ge", "Ge", "Ge", "Ge", "Ge", "Ge", "Ge", "Ge", "Ge", "Ge", "Ge", "Ge", "Ge", "Ge", "Ge", "Ge", "Ge", "Ge", "Ge", "Ge", "Ge", "Ge", "Ge", "Ge", "Ge", "Ge", "Ge", "Ge", "Ge", "Ge", "Ge", "Ge", "Ge", "Ge", "Ge", "Sc", "Sc", "Sc", "Sc", "Sc", "Sc", "Sc", "Sc", "Ga", "Ga", "Ga", "Ga", "Ga", "Ga", "Ga", "Ga", "Ni", "Ni", "Ni", "Ni", "Ni", "Ni", "Ni", "Ni", "Ga", "Ga", "Ga", "Ga", "Ga", "Ga", "Ga", "Ga", "Sc", "Sc", "Sc", "Sc", "Sc", "Sc", "Sc", "Sc", "Ga", "Ga", "Ga", "Ga", "Ga", "Ga", "Ga", "Ga", "Ni", "Ni", "Ni", "Ni"], "cartesian_positions_angstrom": [[6.021, 9.43, -14.484], [2.03, 9.432, -14.484], [6.035, 3.379, -14.38], [2.012, 3.379, -14.38], [8.038, 10.685, -14.097], [4.026, 10.654, -13.962], [4.024, 4.654, -13.881], [8.037, 4.65, -13.874], [4.024, 8.155, -13.933], [8.039, 8.206, -13.893], [4.024, 2.152, -13.856], [8.037, 2.145, -13.812], [2.013, 0.243, -13.172], [6.033, 0.243, -13.168], [6.044, 6.548, -13.071], [2.004, 6.547, -13.07], [5.848, 9.422, -12.074], [2.194, 9.419, -12.075], [6.035, 3.382, -11.723], [2.006, 3.383, -11.724], [4.022, 5.273, -11.396], [8.036, 5.317, -11.381], [4.019, 1.379, -11.379], [8.037, 10.741, -11.375], [8.038, 1.271, -11.289], [4.02, 7.887, -10.524], [8.033, 8.041, -10.504], [4.018, 10.909, -10.407], [6.038, 5.968, -9.912], [2.003, 5.97, -9.91], [6.0, 1.51, -9.749], [2.046, 1.517, -9.744], [5.957, 8.906, -8.702], [2.085, 8.899, -8.701], [2.018, 3.862, -8.568], [6.018, 3.86, -8.57], [2.029, 11.535, -8.327], [5.997, 11.537, -8.321], [8.032, 8.182, -7.31], [4.022, 8.143, -7.219], [8.03, 4.01, -7.145], [4.018, 4.029, -7.137], [8.028, 11.981, -7.006], [4.012, 12.019, -6.944], [4.014, 2.062, -5.664], [4.016, 6.087, -5.749], [4.014, 10.006, -5.607], [0.001, 2.028, -5.684], [0.002, 6.103, -5.784], [0.001, 9.994, -5.631], [6.02, 10.033, -4.257], [6.02, 2.007, -4.257], [6.02, 6.02, -4.257], [2.007, 10.033, -4.257], [2.007, 2.007, -4.257], [2.007, 6.02, -4.257], [6.02, 12.04, -2.838], [6.02, 4.013, -2.838], [6.02, 8.027, -2.838], [2.007, 12.04, -2.838], [2.007, 4.013, -2.838], [2.007, 8.027, -2.838], [0.0, 8.027, -1.419], [0.0, 0.0, -1.419], [0.0, 4.013, -1.419], [4.013, 8.027, -1.419], [4.013, 0.0, -1.419], [4.013, 4.013, -1.419], [0.0, 10.033, 0.0], [0.0, 2.007, 0.0], [0.0, 6.02, 0.0], [4.013, 10.033, 0.0], [4.013, 2.007, 0.0], [4.013, 6.02, 0.0], [2.007, 6.02, 1.419], [2.007, 10.033, 1.419], [2.007, 2.007, 1.419], [6.02, 6.02, 1.419], [6.02, 10.033, 1.419], [6.02, 2.007, 1.419], [2.007, 8.027, 2.838], [2.007, 12.04, 2.838], [2.007, 4.013, 2.838], [6.02, 8.027, 2.838], [6.02, 12.04, 2.838], [6.02, 4.013, 2.838], [4.013, 4.013, 4.257], [4.013, 8.027, 4.257], [4.013, 0.0, 4.257], [8.027, 4.013, 4.257], [8.027, 8.027, 4.257], [8.027, 0.0, 4.257], [4.012, 6.019, 5.698], [4.01, 10.008, 5.683], [4.009, 2.033, 5.684], [8.025, 6.019, 5.698], [8.024, 10.008, 5.683], [8.022, 2.033, 5.684], [2.003, 9.894, 7.116], [6.016, 9.894, 7.116], [6.014, 2.14, 7.118], [2.001, 2.14, 7.118], [6.018, 6.014, 7.145], [2.005, 6.014, 7.145], [1.999, 12.036, 8.293], [6.012, 12.036, 8.293], [6.013, 4.082, 8.674], [2.0, 4.082, 8.674], [2.005, 7.949, 8.668], [6.018, 7.949, 8.668], [8.018, 12.029, 9.672], [4.005, 12.028, 9.673], [4.006, 4.2, 10.262], [8.019, 4.199, 10.261], [4.01, 7.82, 10.254], [-0.003, 7.82, 10.251], [4.003, 10.085, 11.23], [8.016, 10.085, 11.227], [4.003, 1.93, 11.229], [8.017, 1.93, 11.23], [1.995, 6.01, 11.347], [6.011, 6.01, 11.347], [1.995, 12.025, 11.679], [6.008, 12.025, 11.679], [6.008, 9.032, 12.968], [1.994, 9.032, 12.968], [6.006, 2.971, 12.972], [1.994, 2.971, 12.972], [8.012, 7.24, 13.515], [3.999, 7.239, 13.503], [8.013, 4.771, 13.511], [4.0, 4.77, 13.509], [8.013, 1.207, 13.698], [4.0, 1.204, 13.697], [4.001, 10.786, 13.71], [8.014, 10.791, 13.702], [1.992, 6.002, 14.016], [6.005, 6.002, 14.016], [6.007, 12.018, 14.279], [1.994, 12.019, 14.279], [8.016, 8.975, 15.171], [8.016, 3.035, 15.156], [4.003, 8.962, 15.173], [4.003, 3.032, 15.15], [6.006, 10.206, 15.832], [6.009, 4.27, 15.728], [2.0, 10.206, 15.832], [1.998, 4.27, 15.728], [6.015, 7.737, 15.732], [6.01, 1.795, 15.817], [1.99, 7.737, 15.732], [1.996, 1.795, 15.817], [8.017, 6.009, 16.396], [8.016, 12.018, 16.425], [4.003, 6.013, 16.375], [4.003, 12.019, 16.436], [4.0, 8.998, 17.825], [4.0, 2.993, 17.792], [8.014, 9.019, 17.823], [8.014, 3.006, 17.797], [6.021, 7.257, 18.446], [6.008, 1.209, 18.44], [1.977, 7.256, 18.446], [1.989, 1.209, 18.44], [5.998, 4.799, 18.39], [5.996, 10.778, 18.508], [2.001, 4.798, 18.392], [2.002, 10.778, 18.509], [3.999, 6.103, 18.991], [3.999, 12.025, 19.06], [8.012, 6.031, 19.041], [8.012, 11.998, 19.032]]}, "structure_relaxed_in_r2scan": {"lattice_angstrom": [[8.027, 0.0, 0.0], [0.0, 12.04, 0.0], [-4.038, 5.634, 34.527]], "species": ["Ni", "Ni", "Ni", "Ni", "Ga", "Ga", "Ga", "Ga", "Ga", "Ga", "Ga", "Ga", "Sc", "Sc", "Sc", "Sc", "Ge", "Ge", "Sc", "Sc", "Ge", "Ge", "Ge", "Ga", "Ge", "Sc", "Sc", "Sc", "Ge", "Ge", "Ge", "Ge", "Ge", "Ge", "Ge", "Ge", "Ge", "Ge", "Ge", "Ge", "Ge", "Ge", "Ge", "Ge", "Ge", "Ge", "Ge", "Ge", "Ge", "Ge", "Ge", "Ge", "Ge", "Ge", "Ge", "Ge", "Ge", "Ge", "Ge", "Ge", "Ge", "Ge", "Ge", "Ge", "Ge", "Ge", "Ge", "Ge", "Ge", "Ge", "Ge", "Ge", "Ge", "Ge", "Ge", "Ge", "Ge", "Ge", "Ge", "Ge", "Ge", "Ge", "Ge", "Ge", "Ge", "Ge", "Ge", "Ge", "Ge", "Ge", "Ge", "Ge", "Ge", "Ge", "Ge", "Ge", "Ge", "Ge", "Ge", "Ge", "Ge", "Ge", "Ge", "Ge", "Ge", "Ge", "Ge", "Ge", "Ge", "Ge", "Ge", "Ge", "Ge", "Ge", "Ge", "Ge", "Ge", "Ge", "Ge", "Ge", "Sc", "Sc", "Sc", "Sc", "Sc", "Sc", "Sc", "Sc", "Ga", "Ga", "Ga", "Ga", "Ga", "Ga", "Ga", "Ga", "Ni", "Ni", "Ni", "Ni", "Ni", "Ni", "Ni", "Ni", "Ga", "Ga", "Ga", "Ga", "Ga", "Ga", "Ga", "Ga", "Sc", "Sc", "Sc", "Sc", "Sc", "Sc", "Sc", "Sc", "Ga", "Ga", "Ga", "Ga", "Ga", "Ga", "Ga", "Ga", "Ni", "Ni", "Ni", "Ni"], "cartesian_positions_angstrom": [[6.02, 9.399, -14.501], [2.026, 9.4, -14.501], [6.038, 3.347, -14.396], [2.008, 3.347, -14.397], [8.036, 10.661, -14.103], [4.023, 10.627, -13.97], [4.023, 4.645, -13.905], [8.036, 4.643, -13.903], [4.023, 8.113, -13.991], [8.036, 8.165, -13.929], [4.023, 2.134, -13.86], [8.036, 2.126, -13.782], [2.011, 0.221, -13.211], [6.035, 0.221, -13.21], [6.039, 6.538, -13.043], [2.006, 6.538, -13.043], [5.852, 9.384, -12.082], [2.189, 9.385, -12.082], [6.031, 3.385, -11.716], [2.011, 3.385, -11.716], [4.021, 5.247, -11.404], [8.034, 5.273, -11.396], [4.021, 1.345, -11.374], [8.034, 10.725, -11.363], [8.033, 1.232, -11.262], [4.02, 7.879, -10.449], [8.031, 8.009, -10.429], [4.019, 10.859, -10.424], [6.05, 5.983, -9.92], [1.99, 5.984, -9.919], [5.994, 1.478, -9.765], [2.047, 1.478, -9.766], [5.919, 9.075, -8.761], [2.114, 9.07, -8.762], [2.015, 3.883, -8.595], [6.021, 3.883, -8.595], [2.037, 11.587, -8.255], [5.997, 11.589, -8.251], [8.029, 8.166, -7.398], [4.016, 8.16, -7.259], [8.031, 4.018, -7.162], [4.018, 4.034, -7.153], [8.031, 12.005, -6.954], [4.015, 12.051, -6.892], [4.014, 2.088, -5.647], [4.014, 6.094, -5.744], [4.014, 9.994, -5.613], [0.001, 2.051, -5.676], [0.001, 6.099, -5.772], [0.001, 9.957, -5.657], [6.02, 10.033, -4.257], [6.02, 2.007, -4.257], [6.02, 6.02, -4.257], [2.007, 10.033, -4.257], [2.007, 2.007, -4.257], [2.007, 6.02, -4.257], [6.02, 12.04, -2.838], [6.02, 4.013, -2.838], [6.02, 8.027, -2.838], [2.007, 12.04, -2.838], [2.007, 4.013, -2.838], [2.007, 8.027, -2.838], [0.0, 8.027, -1.419], [0.0, 0.0, -1.419], [0.0, 4.013, -1.419], [4.013, 8.027, -1.419], [4.013, 0.0, -1.419], [4.013, 4.013, -1.419], [0.0, 10.033, 0.0], [0.0, 2.007, 0.0], [0.0, 6.02, 0.0], [4.013, 10.033, 0.0], [4.013, 2.007, 0.0], [4.013, 6.02, 0.0], [2.007, 6.02, 1.419], [2.007, 10.033, 1.419], [2.007, 2.007, 1.419], [6.02, 6.02, 1.419], [6.02, 10.033, 1.419], [6.02, 2.007, 1.419], [2.007, 8.027, 2.838], [2.007, 12.04, 2.838], [2.007, 4.013, 2.838], [6.02, 8.027, 2.838], [6.02, 12.04, 2.838], [6.02, 4.013, 2.838], [4.013, 4.013, 4.257], [4.013, 8.027, 4.257], [4.013, 0.0, 4.257], [8.027, 4.013, 4.257], [8.027, 8.027, 4.257], [8.027, 0.0, 4.257], [4.013, 6.019, 5.691], [4.012, 10.01, 5.672], [4.01, 2.032, 5.679], [8.026, 6.019, 5.691], [8.025, 10.01, 5.672], [8.024, 2.032, 5.68], [2.005, 9.92, 7.089], [6.018, 9.92, 7.088], [6.016, 2.123, 7.102], [2.003, 2.124, 7.104], [6.019, 6.016, 7.129], [2.007, 6.016, 7.13], [2.0, 12.037, 8.282], [6.013, 12.037, 8.281], [6.015, 4.078, 8.668], [2.002, 4.079, 8.671], [2.005, 7.966, 8.648], [6.018, 7.965, 8.647], [8.018, 12.026, 9.68], [4.005, 12.025, 9.681], [4.01, 4.212, 10.266], [8.02, 4.211, 10.268], [4.013, 7.801, 10.228], [-0.001, 7.8, 10.223], [4.0, 10.063, 11.221], [8.014, 10.062, 11.218], [4.0, 1.941, 11.227], [8.014, 1.942, 11.227], [1.997, 6.014, 11.403], [6.013, 6.014, 11.404], [1.995, 12.021, 11.677], [6.008, 12.021, 11.677], [6.006, 9.028, 12.966], [1.991, 9.028, 12.967], [6.005, 2.976, 12.984], [1.994, 2.976, 12.985], [8.011, 7.241, 13.57], [3.998, 7.237, 13.554], [8.011, 4.782, 13.558], [3.998, 4.781, 13.565], [8.013, 1.21, 13.694], [4.0, 1.206, 13.691], [4.0, 10.783, 13.696], [8.013, 10.789, 13.685], [1.991, 5.997, 14.044], [6.005, 5.997, 14.046], [6.006, 12.016, 14.27], [1.994, 12.016, 14.27], [8.013, 9.001, 15.18], [8.013, 3.023, 15.161], [4.0, 8.981, 15.181], [3.999, 3.015, 15.158], [6.001, 10.212, 15.836], [6.003, 4.26, 15.751], [1.998, 10.212, 15.836], [1.995, 4.261, 15.751], [6.013, 7.748, 15.728], [6.007, 1.783, 15.827], [1.986, 7.747, 15.727], [1.991, 1.783, 15.827], [8.013, 6.017, 16.42], [8.012, 12.01, 16.428], [3.999, 6.022, 16.405], [3.999, 12.013, 16.44], [3.999, 8.988, 17.838], [3.999, 2.987, 17.799], [8.012, 9.016, 17.833], [8.012, 3.011, 17.801], [6.024, 7.251, 18.445], [6.011, 1.201, 18.463], [1.974, 7.251, 18.444], [1.987, 1.201, 18.463], [5.991, 4.795, 18.431], [5.994, 10.766, 18.528], [2.006, 4.795, 18.431], [2.003, 10.766, 18.527], [3.999, 6.116, 19.031], [3.999, 12.022, 19.055], [8.012, 6.026, 19.07], [8.012, 11.978, 19.019]]}}, {"contact_face": "(021)", "contact_strains_percent": [6.1, -5.2], "area_angstrom2": 96.6, "formula": "Ga36Ge102Ni18Sc28", "electron_barrier_eV": 0.41, "hole_barrier_eV": 0.25, "interface_energy_J_per_m2": 0.38, "k_mesh": [4, 2, 1], "largest_force_eV_per_angstrom": 0.11, "relaxation_settled": true, "thickest_mixed_layer_angstrom": 2.3, "contact_atoms": 82, "contact_atoms_over_3.6_angstrom_from_the_semiconductors": 48, "structure_from_the_learned_potential": {"lattice_angstrom": [[-8.027, 0.0, 0.0], [-4.013, -12.04, 0.0], [-3.403, -2.501, 37.093]], "species": ["Ga", "Ga", "Ga", "Ga", "Ga", "Ga", "Ni", "Ni", "Ni", "Ni", "Ga", "Ga", "Ga", "Ni", "Ni", "Ga", "Ga", "Ga", "Sc", "Sc", "Sc", "Sc", "Sc", "Sc", "Ge", "Ge", "Ge", "Ge", "Ge", "Ge", "Sc", "Sc", "Ge", "Ge", "Ge", "Ge", "Ge", "Ge", "Ge", "Ge", "Ge", "Ge", "Ge", "Ge", "Ge", "Ge", "Ge", "Ge", "Ge", "Ge", "Ge", "Ge", "Ge", "Ge", "Ge", "Ge", "Ge", "Ge", "Ge", "Ge", "Ge", "Ge", "Ge", "Ge", "Ge", "Ge", "Ge", "Ge", "Ge", "Ge", "Ge", "Ge", "Ge", "Ge", "Ge", "Ge", "Ge", "Ge", "Ge", "Ge", "Ge", "Ge", "Ge", "Ge", "Ge", "Ge", "Ge", "Ge", "Ge", "Ge", "Ge", "Ge", "Ge", "Ge", "Ge", "Ge", "Ge", "Ge", "Ge", "Ge", "Ge", "Ge", "Ge", "Ge", "Ge", "Ge", "Ge", "Ge", "Ge", "Ge", "Ge", "Ge", "Ge", "Ge", "Ge", "Ge", "Sc", "Ge", "Ge", "Ge", "Ge", "Ge", "Ge", "Sc", "Ge", "Ge", "Ge", "Ge", "Ge", "Ge", "Sc", "Sc", "Sc", "Sc", "Sc", "Sc", "Ga", "Ga", "Ga", "Ni", "Ga", "Ga", "Ga", "Ni", "Ni", "Ni", "Ni", "Ni", "Ga", "Ga", "Ga", "Ga", "Ga", "Ga", "Sc", "Sc", "Sc", "Sc", "Sc", "Sc", "Ga", "Ga", "Ga", "Ga", "Ga", "Ga", "Ni", "Ni", "Ni", "Ni", "Ni", "Ni", "Ga", "Ga", "Ga", "Ga", "Ga", "Ga", "Sc", "Sc", "Sc", "Sc", "Sc", "Sc"], "cartesian_positions_angstrom": [[-6.384, -7.604, -15.673], [-5.006, -11.606, -15.599], [-7.681, -3.582, -15.59], [-10.145, -8.717, -15.461], [-4.77, -0.642, -15.401], [-3.448, -4.594, -15.404], [-5.766, -5.216, -15.412], [-4.455, -9.226, -15.3], [-7.119, -1.205, -15.286], [-2.219, -6.51, -14.356], [-5.657, -3.07, -14.197], [-4.515, -7.001, -14.188], [-11.115, -11.078, -14.084], [-8.774, -10.488, -14.053], [-3.359, -2.434, -13.983], [-8.253, -8.104, -13.959], [-2.834, -0.084, -13.888], [-1.503, -4.134, -13.874], [-7.143, -5.658, -13.231], [-5.981, -9.618, -13.133], [-0.602, -1.566, -13.054], [-10.855, -8.769, -12.554], [-5.361, -0.786, -12.53], [-4.07, -4.876, -12.365], [-9.616, -6.403, -12.14], [-6.654, -3.191, -11.91], [-5.259, -7.364, -11.8], [-8.361, -10.433, -11.648], [-4.156, -11.185, -11.624], [-3.151, -2.445, -11.557], [-8.903, -4.185, -10.854], [-7.987, -7.856, -10.613], [-6.144, -10.171, -10.18], [-6.339, -5.71, -10.18], [-10.299, -10.189, -10.084], [-5.315, -2.118, -10.065], [-1.341, -1.737, -9.975], [-2.826, -5.991, -9.915], [-10.186, -8.067, -8.643], [-6.073, -7.996, -8.652], [-6.06, -0.13, -8.632], [-5.809, -3.979, -8.522], [-6.095, -11.994, -8.522], [-1.923, -3.935, -8.444], [-8.102, -8.02, -7.172], [-4.042, -12.027, -7.141], [-4.096, -8.059, -7.134], [-4.096, -0.005, -7.128], [-7.892, -3.99, -7.108], [-3.897, -4.011, -7.023], [-8.013, -6.017, -5.704], [-8.02, -1.983, -5.686], [-4.006, -6.05, -5.676], [-4.017, -1.983, -5.661], [-8.041, -10.029, -5.71], [-4.019, -10.05, -5.684], [-6.02, -10.033, -4.257], [-6.02, -6.02, -4.257], [-10.033, -10.033, -4.257], [-2.007, -6.02, -4.257], [-2.007, -2.007, -4.257], [-6.02, -2.007, -4.257], [-6.02, -8.027, -2.838], [-6.02, -4.013, -2.838], [-10.033, -8.027, -2.838], [-2.007, -4.013, -2.838], [-2.007, 0.0, -2.838], [-6.02, 0.0, -2.838], [-4.013, -12.04, -1.419], [-4.013, -8.027, -1.419], [-8.027, -12.04, -1.419], [-8.027, -8.027, -1.419], [-8.027, -4.013, -1.419], [-4.013, -4.013, -1.419], [-4.013, -10.033, 0.0], [-4.013, -6.02, 0.0], [-8.027, -10.033, 0.0], [-8.027, -6.02, 0.0], [-8.027, -2.007, 0.0], [-4.013, -2.007, 0.0], [-6.02, -2.007, 1.419], [-10.033, -10.033, 1.419], [-2.007, -2.007, 1.419], [-6.02, -10.033, 1.419], [-6.02, -6.02, 1.419], [-2.007, -6.02, 1.419], [-6.02, 0.0, 2.838], [-10.033, -8.027, 2.838], [-2.007, 0.0, 2.838], [-6.02, -8.027, 2.838], [-6.02, -4.013, 2.838], [-2.007, -4.013, 2.838], [-4.013, -4.013, 4.257], [-8.027, -12.04, 4.257], [-8.027, -4.013, 4.257], [-4.013, -12.04, 4.257], [-4.013, -8.027, 4.257], [-8.027, -8.027, 4.257], [-3.972, -2.005, 5.684], [-8.013, -10.043, 5.669], [-7.978, -2.016, 5.756], [-4.035, -10.015, 5.672], [-4.016, -6.025, 5.677], [-8.083, -6.02, 5.665], [-6.065, -5.987, 7.02], [-10.031, -10.058, 7.05], [-6.034, -10.044, 7.12], [-10.065, -6.065, 7.152], [-2.006, -1.988, 7.195], [-5.922, -1.982, 7.195], [-6.049, -7.943, 8.467], [-6.214, -4.097, 8.556], [-9.95, -8.11, 8.57], [-10.176, -11.942, 8.588], [-5.86, -11.952, 8.704], [-2.152, -4.1, 8.63], [-3.869, -1.975, 9.636], [-8.059, -11.411, 9.86], [-4.019, -8.247, 9.833], [-4.371, -4.602, 10.102], [-8.21, -3.742, 10.07], [-7.947, -7.818, 10.128], [-4.714, -10.473, 10.572], [-7.521, -1.06, 10.664], [-7.079, -9.794, 11.559], [-4.508, -6.62, 11.636], [-8.34, -5.716, 11.621], [-1.979, -1.672, 11.735], [-5.545, -2.708, 11.82], [-10.616, -10.814, 11.923], [-10.038, -8.09, 12.337], [-3.081, -4.159, 12.463], [-4.34, -0.284, 12.488], [-7.99, -3.286, 13.084], [-6.652, -7.304, 13.164], [-5.295, -11.352, 13.225], [-6.969, -0.781, 13.803], [-5.673, -4.75, 13.835], [-4.36, -8.827, 13.907], [-3.801, -6.421, 13.941], [-8.138, -9.877, 14.024], [-9.487, -5.889, 14.036], [-2.722, -1.896, 14.136], [-5.061, -2.413, 14.164], [-10.448, -10.401, 14.222], [-8.153, -7.691, 15.236], [-1.414, -3.709, 15.28], [-6.805, -11.708, 15.313], [-3.752, -4.272, 15.383], [-10.48, -8.226, 15.388], [-5.119, -0.238, 15.41], [-7.542, -5.319, 15.519], [-6.23, -9.328, 15.569], [-0.814, -1.298, 15.579], [-3.89, -10.83, 16.34], [-5.201, -6.816, 16.256], [-6.552, -2.824, 16.309], [-2.001, -5.933, 16.979], [-3.355, -1.934, 16.974], [-8.715, -9.956, 16.956], [-6.392, -11.457, 17.69], [-7.699, -7.45, 17.636], [-9.054, -3.429, 17.678], [-3.462, -8.481, 17.815], [-4.784, -4.515, 17.839], [-6.119, -0.5, 17.847], [-5.775, -9.066, 17.962], [-7.115, -5.063, 17.913], [-0.414, -1.058, 17.958], [-10.218, -10.354, 19.056], [-3.498, -6.33, 19.108], [-4.836, -2.33, 19.102], [-4.502, -10.936, 19.232], [-5.834, -6.862, 19.202], [-7.16, -2.911, 19.232], [-9.58, -7.972, 19.32], [-2.908, -3.959, 19.396], [-4.246, 0.067, 19.398], [-1.912, -1.472, 20.057], [-7.247, -9.452, 20.076], [-8.599, -5.459, 20.036], [-4.048, -8.565, 20.705], [-5.389, -4.578, 20.797], [-6.747, -0.592, 20.77]]}, "structure_relaxed_in_r2scan": {"lattice_angstrom": [[-8.027, 0.0, 0.0], [-4.013, -12.04, 0.0], [-3.415, -2.552, 37.056]], "species": ["Ga", "Ga", "Ga", "Ga", "Ga", "Ga", "Ni", "Ni", "Ni", "Ni", "Ga", "Ga", "Ga", "Ni", "Ni", "Ga", "Ga", "Ga", "Sc", "Sc", "Sc", "Sc", "Sc", "Sc", "Ge", "Ge", "Ge", "Ge", "Ge", "Ge", "Sc", "Sc", "Ge", "Ge", "Ge", "Ge", "Ge", "Ge", "Ge", "Ge", "Ge", "Ge", "Ge", "Ge", "Ge", "Ge", "Ge", "Ge", "Ge", "Ge", "Ge", "Ge", "Ge", "Ge", "Ge", "Ge", "Ge", "Ge", "Ge", "Ge", "Ge", "Ge", "Ge", "Ge", "Ge", "Ge", "Ge", "Ge", "Ge", "Ge", "Ge", "Ge", "Ge", "Ge", "Ge", "Ge", "Ge", "Ge", "Ge", "Ge", "Ge", "Ge", "Ge", "Ge", "Ge", "Ge", "Ge", "Ge", "Ge", "Ge", "Ge", "Ge", "Ge", "Ge", "Ge", "Ge", "Ge", "Ge", "Ge", "Ge", "Ge", "Ge", "Ge", "Ge", "Ge", "Ge", "Ge", "Ge", "Ge", "Ge", "Ge", "Ge", "Ge", "Ge", "Ge", "Ge", "Sc", "Ge", "Ge", "Ge", "Ge", "Ge", "Ge", "Sc", "Ge", "Ge", "Ge", "Ge", "Ge", "Ge", "Sc", "Sc", "Sc", "Sc", "Sc", "Sc", "Ga", "Ga", "Ga", "Ni", "Ga", "Ga", "Ga", "Ni", "Ni", "Ni", "Ni", "Ni", "Ga", "Ga", "Ga", "Ga", "Ga", "Ga", "Sc", "Sc", "Sc", "Sc", "Sc", "Sc", "Ga", "Ga", "Ga", "Ga", "Ga", "Ga", "Ni", "Ni", "Ni", "Ni", "Ni", "Ni", "Ga", "Ga", "Ga", "Ga", "Ga", "Ga", "Sc", "Sc", "Sc", "Sc", "Sc", "Sc"], "cartesian_positions_angstrom": [[-6.387, -7.581, -15.663], [-5.009, -11.567, -15.577], [-7.687, -3.542, -15.554], [-10.144, -8.692, -15.469], [-4.784, -0.6, -15.394], [-3.462, -4.55, -15.416], [-5.776, -5.197, -15.411], [-4.459, -9.195, -15.264], [-7.126, -1.174, -15.262], [-2.255, -6.493, -14.377], [-5.644, -3.077, -14.184], [-4.546, -6.976, -14.156], [-11.111, -11.06, -14.09], [-8.775, -10.444, -13.992], [-3.354, -2.425, -13.915], [-8.265, -8.065, -13.955], [-2.847, -0.056, -13.883], [-1.506, -4.141, -13.88], [-7.108, -5.622, -13.206], [-5.994, -9.588, -13.118], [-0.665, -1.537, -13.02], [-10.866, -8.762, -12.604], [-5.397, -0.789, -12.576], [-4.021, -4.851, -12.419], [-9.582, -6.419, -12.19], [-6.708, -3.155, -11.892], [-5.238, -7.327, -11.724], [-8.328, -10.511, -11.612], [-4.158, -11.164, -11.594], [-3.218, -2.407, -11.495], [-8.975, -4.18, -10.911], [-8.013, -7.886, -10.638], [-6.122, -10.144, -10.154], [-6.5, -5.726, -10.158], [-10.277, -10.164, -10.079], [-5.379, -2.111, -10.051], [-1.338, -1.767, -9.958], [-2.867, -6.047, -9.994], [-10.18, -8.053, -8.623], [-6.088, -8.002, -8.622], [-6.043, -0.094, -8.626], [-5.795, -4.012, -8.533], [-6.075, -11.999, -8.521], [-1.889, -3.996, -8.463], [-8.095, -8.048, -7.15], [-4.027, -12.04, -7.136], [-4.098, -8.062, -7.125], [-4.076, -0.017, -7.124], [-7.884, -3.994, -7.102], [-3.873, -4.036, -7.039], [-8.012, -6.025, -5.707], [-8.016, -1.992, -5.683], [-4.005, -6.056, -5.675], [-4.015, -2.001, -5.671], [-8.044, -10.049, -5.699], [-4.015, -10.058, -5.684], [-6.02, -10.033, -4.257], [-6.02, -6.02, -4.257], [-10.033, -10.033, -4.257], [-2.007, -6.02, -4.257], [-2.007, -2.007, -4.257], [-6.02, -2.007, -4.257], [-6.02, -8.027, -2.838], [-6.02, -4.013, -2.838], [-10.033, -8.027, -2.838], [-2.007, -4.013, -2.838], [-2.007, 0.0, -2.838], [-6.02, 0.0, -2.838], [-4.013, -12.04, -1.419], [-4.013, -8.027, -1.419], [-8.027, -12.04, -1.419], [-8.027, -8.027, -1.419], [-8.027, -4.013, -1.419], [-4.013, -4.013, -1.419], [-4.013, -10.033, 0.0], [-4.013, -6.02, 0.0], [-8.027, -10.033, 0.0], [-8.027, -6.02, 0.0], [-8.027, -2.007, 0.0], [-4.013, -2.007, 0.0], [-6.02, -2.007, 1.419], [-10.033, -10.033, 1.419], [-2.007, -2.007, 1.419], [-6.02, -10.033, 1.419], [-6.02, -6.02, 1.419], [-2.007, -6.02, 1.419], [-6.02, 0.0, 2.838], [-10.033, -8.027, 2.838], [-2.007, 0.0, 2.838], [-6.02, -8.027, 2.838], [-6.02, -4.013, 2.838], [-2.007, -4.013, 2.838], [-4.013, -4.013, 4.257], [-8.027, -12.04, 4.257], [-8.027, -4.013, 4.257], [-4.013, -12.04, 4.257], [-4.013, -8.027, 4.257], [-8.027, -8.027, 4.257], [-3.99, -2.008, 5.684], [-7.998, -10.044, 5.669], [-7.998, -2.015, 5.76], [-4.012, -10.007, 5.673], [-3.99, -6.026, 5.67], [-8.069, -6.02, 5.656], [-6.04, -5.99, 7.0], [-10.003, -10.064, 7.06], [-6.011, -10.057, 7.111], [-10.035, -6.05, 7.15], [-2.025, -2.021, 7.2], [-5.938, -1.966, 7.198], [-5.979, -7.944, 8.436], [-6.177, -4.107, 8.547], [-9.903, -8.1, 8.569], [-10.156, -11.919, 8.627], [-5.839, -11.972, 8.689], [-2.11, -4.116, 8.655], [-3.933, -1.958, 9.638], [-8.008, -11.421, 9.859], [-3.971, -8.237, 9.838], [-4.294, -4.615, 10.042], [-8.148, -3.755, 10.077], [-7.852, -7.789, 10.109], [-4.708, -10.461, 10.569], [-7.524, -1.04, 10.692], [-7.079, -9.793, 11.539], [-4.526, -6.603, 11.625], [-8.414, -5.719, 11.608], [-2.0, -1.628, 11.734], [-5.562, -2.64, 11.844], [-10.648, -10.768, 11.973], [-10.055, -8.071, 12.33], [-3.125, -4.099, 12.446], [-4.351, -0.228, 12.481], [-8.003, -3.299, 13.053], [-6.664, -7.295, 13.148], [-5.297, -11.335, 13.235], [-6.961, -0.797, 13.774], [-5.682, -4.742, 13.845], [-4.37, -8.812, 13.908], [-3.821, -6.419, 13.9], [-8.132, -9.858, 14.023], [-9.512, -5.873, 14.035], [-2.73, -1.867, 14.129], [-5.053, -2.414, 14.171], [-10.441, -10.403, 14.256], [-8.164, -7.686, 15.225], [-1.424, -3.704, 15.28], [-6.812, -11.692, 15.318], [-3.759, -4.264, 15.375], [-10.492, -8.233, 15.395], [-5.122, -0.239, 15.4], [-7.564, -5.322, 15.515], [-6.232, -9.322, 15.576], [-0.81, -1.288, 15.541], [-3.9, -10.831, 16.34], [-5.23, -6.799, 16.236], [-6.57, -2.816, 16.286], [-2.023, -5.941, 16.982], [-3.367, -1.937, 16.954], [-8.734, -9.961, 16.948], [-6.408, -11.459, 17.686], [-7.706, -7.463, 17.624], [-9.067, -3.435, 17.676], [-3.479, -8.471, 17.808], [-4.804, -4.513, 17.84], [-6.131, -0.502, 17.843], [-5.783, -9.077, 17.964], [-7.139, -5.078, 17.896], [-0.428, -1.073, 17.927], [-10.238, -10.358, 19.04], [-3.509, -6.325, 19.104], [-4.84, -2.326, 19.088], [-4.514, -10.956, 19.212], [-5.84, -6.869, 19.188], [-7.166, -2.923, 19.216], [-9.594, -7.982, 19.296], [-2.931, -3.965, 19.39], [-4.27, 0.072, 19.396], [-1.939, -1.475, 20.008], [-7.262, -9.452, 20.061], [-8.635, -5.468, 20.006], [-4.056, -8.578, 20.698], [-5.41, -4.597, 20.816], [-6.765, -0.613, 20.765]]}}, {"contact_face": "(001)", "contact_strains_percent": [5.0, -3.5], "area_angstrom2": 96.6, "formula": "Ga40Ge96Ni25Sc29", "electron_barrier_eV": 0.36, "hole_barrier_eV": 0.29, "interface_energy_J_per_m2": 0.72, "rough_electron_barriers_at_the_semiconductors_upper_and_lower_faces_from_the_field_in_its_middle_eV": [0.29, 0.43], "depth_of_the_deepest_atom_whose_bonding_differs_from_the_bulks_angstrom": 4.2, "k_mesh": [4, 2, 1], "largest_force_eV_per_angstrom": 0.052, "relaxation_settled": true, "thickest_mixed_layer_angstrom": 2.3, "contact_atoms": 94, "contact_atoms_over_3.6_angstrom_from_the_semiconductors": 61, "structure_from_the_learned_potential": {"lattice_angstrom": [[8.027, 0.0, 0.0], [0.0, 12.04, 0.0], [2.542, 2.266, 37.49]], "species": ["Sc", "Ni", "Sc", "Ni", "Sc", "Ni", "Ni", "Sc", "Ni", "Sc", "Ga", "Ga", "Ga", "Ga", "Ga", "Ga", "Ga", "Ga", "Ga", "Ga", "Ni", "Sc", "Ni", "Ni", "Ni", "Sc", "Sc", "Ni", "Sc", "Sc", "Ge", "Ge", "Ge", "Ge", "Ge", "Ge", "Ge", "Ge", "Sc", "Ge", "Ge", "Ge", "Ge", "Sc", "Ge", "Ge", "Ge", "Ge", "Ge", "Ge", "Ge", "Ge", "Ge", "Ge", "Ge", "Ge", "Ge", "Ge", "Ge", "Ge", "Ge", "Ge", "Ge", "Ge", "Ge", "Ge", "Ge", "Ge", "Ge", "Ge", "Ge", "Ge", "Ge", "Ge", "Ge", "Ge", "Ge", "Ge", "Ge", "Ge", "Ge", "Ge", "Ge", "Ge", "Ge", "Ge", "Ge", "Ge", "Ge", "Ge", "Ge", "Ge", "Ge", "Ge", "Ge", "Ge", "Ge", "Ge", "Ge", "Ge", "Ge", "Ge", "Ge", "Ge", "Ge", "Ge", "Ge", "Ge", "Ge", "Ge", "Ge", "Ge", "Ge", "Ge", "Ge", "Ge", "Ge", "Ge", "Ge", "Ge", "Sc", "Ge", "Ge", "Sc", "Ge", "Ge", "Ge", "Ge", "Ge", "Ge", "Sc", "Ni", "Sc", "Sc", "Sc", "Ni", "Sc", "Ni", "Ni", "Ni", "Ga", "Ga", "Ga", "Ga", "Ga", "Ga", "Ga", "Ga", "Ga", "Ga", "Sc", "Ni", "Sc", "Ni", "Ni", "Sc", "Ni", "Ni", "Sc", "Sc", "Ga", "Ga", "Ga", "Ga", "Ga", "Ga", "Ga", "Ga", "Ga", "Ga", "Sc", "Sc", "Sc", "Sc", "Sc", "Ni", "Ni", "Ni", "Ni", "Ni", "Ga", "Ga", "Ga", "Ga", "Ga", "Ga", "Ga", "Ga", "Ga", "Ga"], "cartesian_positions_angstrom": [[6.778, 7.505, -14.884], [3.483, 0.656, -14.886], [3.629, 9.892, -14.861], [1.884, 7.828, -14.825], [0.416, 0.304, -14.853], [5.064, 5.398, -14.824], [6.69, 10.287, -14.806], [5.236, 2.689, -14.828], [0.263, 3.07, -14.745], [2.117, 5.084, -14.731], [3.978, 7.179, -13.557], [0.724, 9.546, -13.585], [5.401, 11.958, -13.566], [2.332, 2.398, -13.496], [6.959, 4.745, -13.382], [0.631, 6.782, -13.026], [2.42, 11.636, -13.012], [5.557, 9.15, -12.935], [7.204, 2.01, -12.854], [4.134, 4.345, -12.671], [2.644, 6.082, -11.982], [7.483, 11.246, -11.862], [7.601, 8.562, -11.677], [1.271, 1.292, -11.657], [4.294, 10.861, -11.619], [4.354, 1.564, -11.582], [2.557, 8.734, -11.468], [6.118, 3.666, -11.284], [5.715, 6.408, -11.212], [1.03, 4.092, -11.389], [2.1, 11.304, -10.523], [0.549, 6.782, -10.504], [5.681, 9.224, -10.386], [7.428, 1.827, -10.329], [2.994, 6.062, -9.742], [2.501, 2.076, -9.696], [5.583, 11.71, -9.821], [5.897, 4.58, -9.068], [0.12, 9.965, -9.099], [2.13, 8.17, -8.568], [5.91, 7.507, -8.517], [1.994, 4.143, -8.484], [2.025, 0.192, -8.194], [5.798, 1.846, -8.202], [7.865, 4.089, -7.307], [4.174, 11.93, -7.143], [4.053, 4.005, -7.172], [7.805, 12.099, -7.172], [-0.005, 7.97, -7.134], [4.019, 7.991, -7.016], [4.027, 1.956, -5.685], [4.018, 5.964, -5.658], [4.042, 10.014, -5.648], [-0.018, 2.071, -5.729], [-0.011, 5.975, -5.7], [-0.022, 10.063, -5.707], [6.02, 10.033, -4.257], [6.02, 2.007, -4.257], [6.02, 6.02, -4.257], [2.007, 10.033, -4.257], [2.007, 2.007, -4.257], [2.007, 6.02, -4.257], [6.02, 12.04, -2.838], [6.02, 4.013, -2.838], [6.02, 8.027, -2.838], [2.007, 12.04, -2.838], [2.007, 4.013, -2.838], [2.007, 8.027, -2.838], [0.0, 8.027, -1.419], [0.0, 0.0, -1.419], [0.0, 4.013, -1.419], [4.013, 8.027, -1.419], [4.013, 0.0, -1.419], [4.013, 4.013, -1.419], [0.0, 10.033, 0.0], [0.0, 2.007, 0.0], [0.0, 6.02, 0.0], [4.013, 10.033, 0.0], [4.013, 2.007, 0.0], [4.013, 6.02, 0.0], [2.007, 6.02, 1.419], [2.007, 10.033, 1.419], [2.007, 2.007, 1.419], [6.02, 6.02, 1.419], [6.02, 10.033, 1.419], [6.02, 2.007, 1.419], [2.007, 8.027, 2.838], [2.007, 12.04, 2.838], [2.007, 4.013, 2.838], [6.02, 8.027, 2.838], [6.02, 12.04, 2.838], [6.02, 4.013, 2.838], [4.013, 4.013, 4.257], [4.013, 8.027, 4.257], [4.013, 0.0, 4.257], [8.027, 4.013, 4.257], [8.027, 8.027, 4.257], [8.027, 0.0, 4.257], [3.982, 6.015, 5.672], [4.041, 10.026, 5.659], [4.039, 2.025, 5.665], [7.999, 5.998, 5.683], [8.037, 10.037, 5.697], [8.008, 2.018, 5.736], [1.98, 5.919, 7.097], [5.975, 5.924, 7.097], [2.06, 10.081, 7.09], [2.065, 2.102, 7.105], [6.01, 9.976, 7.119], [5.967, 2.098, 7.182], [2.024, 7.98, 8.405], [5.91, -0.003, 8.466], [2.243, 0.123, 8.533], [5.992, 7.886, 8.53], [2.085, 3.992, 8.688], [5.83, 4.088, 8.74], [8.01, 0.156, 9.67], [7.986, 4.102, 9.913], [0.111, 7.956, 9.974], [3.857, 7.409, 9.982], [1.837, 10.182, 10.313], [4.269, 11.89, 10.343], [3.893, 4.368, 10.473], [6.031, 9.577, 10.638], [7.977, 2.034, 11.226], [0.897, 5.955, 11.256], [5.084, 1.833, 11.702], [3.5, 8.986, 11.968], [6.422, 6.7, 11.988], [7.865, 11.178, 12.019], [3.542, 6.201, 12.697], [3.878, 3.538, 12.787], [6.715, 4.001, 12.908], [2.038, 1.378, 12.952], [0.334, 8.574, 13.03], [2.036, 10.684, 13.055], [5.075, 11.149, 13.103], [6.963, 1.114, 13.16], [5.38, 8.434, 13.199], [0.379, 5.946, 13.47], [1.855, 4.178, 14.112], [4.902, 1.832, 14.296], [3.299, 9.006, 14.466], [0.176, 11.483, 14.499], [6.372, 6.629, 14.506], [4.687, 4.601, 14.889], [0.065, 2.252, 14.948], [3.112, 11.817, 14.98], [6.459, 9.477, 15.033], [1.731, 7.022, 15.048], [7.871, 4.934, 16.19], [6.011, 2.92, 16.195], [2.952, 2.541, 16.269], [4.414, 10.149, 16.29], [7.637, 7.686, 16.272], [6.153, 0.175, 16.278], [2.787, 5.248, 16.3], [1.209, 0.519, 16.356], [1.351, 9.739, 16.353], [4.524, 7.354, 16.382], [6.427, 9.417, 17.562], [7.984, 2.237, 17.536], [1.594, 6.986, 17.59], [3.214, 11.842, 17.562], [4.816, 4.602, 17.522], [0.105, 11.44, 18.206], [1.715, 4.217, 18.209], [3.341, 9.045, 18.227], [4.954, 1.848, 18.173], [6.585, 6.6, 18.181], [1.954, 1.48, 19.448], [3.579, 6.284, 19.492], [5.181, 11.104, 19.466], [6.763, 3.893, 19.479], [0.372, 8.685, 19.491], [5.358, 8.334, 19.458], [6.946, 1.13, 19.46], [0.536, 5.934, 19.519], [2.138, 10.744, 19.478], [3.74, 3.533, 19.47], [0.133, 11.47, 20.746], [1.755, 4.245, 20.774], [3.358, 9.011, 20.782], [4.931, 1.808, 20.735], [6.535, 6.624, 20.753], [6.418, 9.409, 21.382], [8.029, 2.21, 21.367], [1.618, 7.024, 21.452], [3.196, 11.83, 21.372], [4.784, 4.635, 21.413]]}, "structure_relaxed_in_r2scan": {"lattice_angstrom": [[8.027, 0.0, 0.0], [0.0, 12.04, 0.0], [2.536, 2.274, 37.487]], "species": ["Sc", "Ni", "Sc", "Ni", "Sc", "Ni", "Ni", "Sc", "Ni", "Sc", "Ga", "Ga", "Ga", "Ga", "Ga", "Ga", "Ga", "Ga", "Ga", "Ga", "Ni", "Sc", "Ni", "Ni", "Ni", "Sc", "Sc", "Ni", "Sc", "Sc", "Ge", "Ge", "Ge", "Ge", "Ge", "Ge", "Ge", "Ge", "Sc", "Ge", "Ge", "Ge", "Ge", "Sc", "Ge", "Ge", "Ge", "Ge", "Ge", "Ge", "Ge", "Ge", "Ge", "Ge", "Ge", "Ge", "Ge", "Ge", "Ge", "Ge", "Ge", "Ge", "Ge", "Ge", "Ge", "Ge", "Ge", "Ge", "Ge", "Ge", "Ge", "Ge", "Ge", "Ge", "Ge", "Ge", "Ge", "Ge", "Ge", "Ge", "Ge", "Ge", "Ge", "Ge", "Ge", "Ge", "Ge", "Ge", "Ge", "Ge", "Ge", "Ge", "Ge", "Ge", "Ge", "Ge", "Ge", "Ge", "Ge", "Ge", "Ge", "Ge", "Ge", "Ge", "Ge", "Ge", "Ge", "Ge", "Ge", "Ge", "Ge", "Ge", "Ge", "Ge", "Ge", "Ge", "Ge", "Ge", "Ge", "Ge", "Sc", "Ge", "Ge", "Sc", "Ge", "Ge", "Ge", "Ge", "Ge", "Ge", "Sc", "Ni", "Sc", "Sc", "Sc", "Ni", "Sc", "Ni", "Ni", "Ni", "Ga", "Ga", "Ga", "Ga", "Ga", "Ga", "Ga", "Ga", "Ga", "Ga", "Sc", "Ni", "Sc", "Ni", "Ni", "Sc", "Ni", "Ni", "Sc", "Sc", "Ga", "Ga", "Ga", "Ga", "Ga", "Ga", "Ga", "Ga", "Ga", "Ga", "Sc", "Sc", "Sc", "Sc", "Sc", "Ni", "Ni", "Ni", "Ni", "Ni", "Ga", "Ga", "Ga", "Ga", "Ga", "Ga", "Ga", "Ga", "Ga", "Ga"], "cartesian_positions_angstrom": [[6.74, 7.494, -14.875], [3.467, 0.661, -14.883], [3.624, 9.875, -14.838], [1.893, 7.83, -14.837], [0.403, 0.29, -14.852], [5.068, 5.386, -14.898], [6.666, 10.274, -14.738], [5.235, 2.682, -14.863], [0.232, 3.048, -14.741], [2.067, 5.078, -14.734], [3.973, 7.121, -13.575], [0.732, 9.547, -13.597], [5.376, 11.96, -13.547], [2.299, 2.401, -13.525], [6.938, 4.757, -13.4], [0.61, 6.79, -13.058], [2.411, 11.63, -13.024], [5.524, 9.091, -12.872], [7.205, 1.996, -12.854], [4.17, 4.394, -12.769], [2.604, 6.038, -12.012], [7.484, 11.26, -11.874], [7.625, 8.55, -11.685], [1.285, 1.266, -11.654], [4.243, 10.818, -11.634], [4.332, 1.66, -11.638], [2.495, 8.676, -11.483], [6.125, 3.662, -11.312], [5.659, 6.417, -11.125], [1.047, 4.079, -11.434], [2.094, 11.274, -10.537], [0.524, 6.712, -10.538], [5.797, 9.348, -10.355], [7.436, 1.872, -10.323], [2.999, 6.068, -9.754], [2.505, 2.06, -9.707], [5.336, 11.777, -9.869], [5.902, 4.516, -9.081], [0.195, 9.967, -9.055], [2.148, 8.151, -8.564], [5.951, 7.62, -8.533], [2.016, 4.136, -8.484], [2.002, 0.199, -8.185], [5.757, 1.767, -8.26], [7.857, 4.085, -7.322], [4.144, 11.912, -7.118], [4.078, 3.993, -7.166], [7.76, 12.099, -7.18], [0.007, 7.978, -7.105], [4.045, 8.0, -7.014], [4.028, 1.946, -5.679], [4.023, 5.966, -5.665], [4.038, 10.004, -5.631], [-0.016, 2.072, -5.74], [-0.018, 5.967, -5.697], [-0.014, 10.081, -5.708], [6.02, 10.033, -4.257], [6.02, 2.007, -4.257], [6.02, 6.02, -4.257], [2.007, 10.033, -4.257], [2.007, 2.007, -4.257], [2.007, 6.02, -4.257], [6.02, 12.04, -2.838], [6.02, 4.013, -2.838], [6.02, 8.027, -2.838], [2.007, 12.04, -2.838], [2.007, 4.013, -2.838], [2.007, 8.027, -2.838], [0.0, 8.027, -1.419], [0.0, 0.0, -1.419], [0.0, 4.013, -1.419], [4.013, 8.027, -1.419], [4.013, 0.0, -1.419], [4.013, 4.013, -1.419], [0.0, 10.033, 0.0], [0.0, 2.007, 0.0], [0.0, 6.02, 0.0], [4.013, 10.033, 0.0], [4.013, 2.007, 0.0], [4.013, 6.02, 0.0], [2.007, 6.02, 1.419], [2.007, 10.033, 1.419], [2.007, 2.007, 1.419], [6.02, 6.02, 1.419], [6.02, 10.033, 1.419], [6.02, 2.007, 1.419], [2.007, 8.027, 2.838], [2.007, 12.04, 2.838], [2.007, 4.013, 2.838], [6.02, 8.027, 2.838], [6.02, 12.04, 2.838], [6.02, 4.013, 2.838], [4.013, 4.013, 4.257], [4.013, 8.027, 4.257], [4.013, 0.0, 4.257], [8.027, 4.013, 4.257], [8.027, 8.027, 4.257], [8.027, 0.0, 4.257], [3.981, 6.014, 5.663], [4.065, 10.031, 5.658], [4.053, 2.018, 5.666], [7.996, 5.996, 5.692], [8.057, 10.039, 5.702], [8.023, 2.015, 5.732], [1.989, 5.892, 7.094], [5.955, 5.914, 7.104], [2.09, 10.064, 7.087], [2.078, 2.076, 7.105], [6.035, 10.008, 7.12], [5.991, 2.108, 7.173], [2.017, 7.964, 8.376], [5.989, 0.03, 8.48], [2.306, 0.088, 8.531], [5.939, 7.912, 8.491], [2.117, 3.962, 8.689], [5.832, 4.068, 8.758], [8.097, 0.241, 9.707], [8.004, 4.115, 9.897], [0.056, 7.931, 9.913], [3.827, 7.455, 10.0], [1.766, 10.113, 10.303], [4.313, 11.914, 10.328], [3.929, 4.277, 10.518], [6.005, 9.535, 10.701], [8.271, 2.113, 11.236], [0.872, 5.984, 11.253], [4.986, 1.852, 11.713], [3.476, 9.034, 11.965], [6.394, 6.631, 11.997], [7.869, 11.168, 11.992], [3.516, 6.227, 12.641], [3.822, 3.546, 12.831], [6.715, 3.981, 12.893], [2.07, 1.404, 13.028], [0.31, 8.536, 13.01], [2.006, 10.666, 13.045], [5.076, 11.196, 13.106], [6.952, 1.173, 13.008], [5.377, 8.441, 13.156], [0.333, 5.925, 13.478], [1.851, 4.213, 14.193], [4.912, 1.829, 14.294], [3.299, 8.983, 14.445], [0.148, 11.521, 14.454], [6.336, 6.664, 14.51], [4.657, 4.627, 14.878], [-0.002, 2.246, 14.922], [3.107, 11.793, 14.975], [6.451, 9.483, 15.012], [1.717, 6.996, 15.051], [7.817, 4.932, 16.146], [5.972, 2.918, 16.171], [2.939, 2.544, 16.289], [4.4, 10.145, 16.263], [7.64, 7.706, 16.259], [6.133, 0.161, 16.282], [2.769, 5.248, 16.338], [1.187, 0.538, 16.315], [1.33, 9.74, 16.308], [4.501, 7.348, 16.381], [6.414, 9.428, 17.542], [7.962, 2.231, 17.524], [1.576, 6.999, 17.594], [3.189, 11.834, 17.548], [4.82, 4.604, 17.511], [0.112, 11.463, 18.194], [1.673, 4.226, 18.211], [3.328, 9.071, 18.214], [4.954, 1.862, 18.168], [6.602, 6.611, 18.168], [1.949, 1.5, 19.432], [3.585, 6.297, 19.462], [5.173, 11.13, 19.469], [6.767, 3.905, 19.478], [0.363, 8.704, 19.485], [5.353, 8.351, 19.427], [6.933, 1.141, 19.457], [0.527, 5.949, 19.54], [2.127, 10.758, 19.479], [3.72, 3.54, 19.441], [0.131, 11.498, 20.745], [1.753, 4.244, 20.762], [3.359, 9.029, 20.766], [4.924, 1.822, 20.727], [6.49, 6.628, 20.722], [6.409, 9.424, 21.364], [8.011, 2.192, 21.376], [1.637, 7.031, 21.435], [3.156, 11.83, 21.379], [4.762, 4.628, 21.386]]}}], "notes_on_the_results": {"notes": ["at electron barriers under 0.28 eV the Fermi level is inside r²SCAN's own conduction band, whose electrons may hold the barrier up", "in all of its cells the two crystals have mixed, so the interface isn't abrupt: the barrier there is that of the mixed layer found, and not of the contact's own crystal and face, and the interface energy includes the heat of that reaction, as far as this thin cell and short search let it go", "the search could add or remove atoms at the chemical potentials given, as if from a reservoir, and the interface energy includes what that gained; had the two crystals been their only source, with pure elements left over, the same cells would give 1.77 J/m², or less if those elements reacted in turn"]}, "run_times": ["structure search with the learned potential PET-MAD, 3 runs (172 to 190 atoms): 835 to 1,092 s each on 16 vCPUs (AMD EPYC).", "r²SCAN relaxation in our DFT code (172 atoms): 305 s on 16 vCPUs (AMD EPYC).", "r²SCAN single point in our DFT code (172 atoms): 424 s on 60 vCPUs (Intel Xeon).", "r²SCAN relaxation in our DFT code, 2 runs (184 to 190 atoms): 234 to 391 s each on 60 vCPUs (AMD EPYC, Intel Xeon).", "r²SCAN single point in our DFT code, 2 runs (184 to 190 atoms): 121 to 181 s each on 60 vCPUs (Intel Xeon)."]}